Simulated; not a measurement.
{"formula": "La2Pt3Al4Sn", "space_group": "P-4m2", "property": "Bader charges", "method": {"name": "r²SCAN, with Bader's analysis of the density", "program": "our DFT code", "known_error": "In our tests on over 100 crystals, our DFT code's and VASP's mean charges of an element differed by 0.01 e in the median, and by about 0.3 e at most, in perchlorates, where our DFT code's match a calculation with all the electrons."}, "notes": ["Sites are numbered by element in the order of the structure's list, and are given only where an element's atoms differ by 0.05 e or more.", "A Bader charge is not an oxidation state: in a salt it's usually smaller, and in an alloy it also counts how the atoms share the space.", "Our own script averages the atoms' charges, and gives any maximum of the density on a bond between two like atoms of a non-metal or metalloid to those atoms.", "Electrons between the atoms, as in an electride, count as an atom's unless the density has a maximum there.", "The values leave out spin–orbit coupling."], "structure": {"cell": {"a": 4.377, "c": 10.642}, "sites": [["La", "2g", 0, 0.5, 0.2572], ["Pt", "1a", 0, 0, 0], ["Pt", "2g", 0, 0.5, 0.6228], ["Al", "1c", 0.5, 0.5, 0.5], ["Al", "1d", 0, 0, 0.5], ["Al", "2g", 0, 0.5, 0.8531], ["Sn", "1b", 0.5, 0.5, 0]], "relaxed_in": "r²SCAN", "starting_structure": "a calculated one from the Alexandria database"}, "values": {"mean_charges_e": {"La": 1.57, "Pt": -2.91, "Al": 1.64, "Sn": -0.97}, "charges_of_unlike_sites_e": {"Pt1": -2.15, "Pt2": -3.29, "Al1": 1.77, "Al2": 1.75, "Al3": 1.52}, "mean_basin_volumes_Å3": {"La": 21.8, "Pt": 33.1, "Al": 8.5, "Sn": 27.1}}, "ground_state": {"method": "r²SCAN", "program": "our DFT code", "energy_above_hull_meV_per_atom": 71, "magnetic_order": "none"}, "run_times": {"this_property": ["Our DFT code, r²SCAN single point with Bader charges (10 atoms, 432 k-points): 44 s on 4 vCPUs (AMD EPYC)."]}}